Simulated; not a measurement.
{"formula": "KTlCaCl6", "space_group": "P-31c", "property": "orbital make-up of the electronic states", "method": {"name": "r²SCAN+rVV10, with Löwdin's projections of the states", "program": "our DFT code", "known_error": "In our tests on 61 crystals, our DFT code and VASP agreed within 0.05 eV on a centre and 1 point on a share nine times in ten, but another choice of orbitals often changes a share by 10 to 60% of itself, and typically moves a centre by 0.1 eV, or by 0.3 for an early metal's d and 0.7 for a metal's p."}, "notes": ["Our DFT code projects the states on free atoms' orbitals, made orthogonal by Löwdin's method, and our own script averages over energy, so counts and shares are approximate.", "A shell's centre is the mean energy of the middle 80% of its filled states, over all its element's atoms, and its marks are the means around their 10% and 90% points. Its count includes its share of the bonds, so a formally empty shell has one too.", "Energies are from the valence-band top, and states are counted down to −17 eV. A shell may have gaps between its marks, so its centre is a mean and needn't be a level. Weight in a distant band can pull a mark far out, and the centre too.", "The shares of the highest filled and the lowest empty state are means over any states that are degenerate with them. Those within 0.3 eV can differ, since a flatter band nearby can outweigh that state.", "The rest of the states lies in shells that aren't named, such as most elements' outer s, or in no orbital, as between the atoms. Most metals' empty p shells aren't projected on, so their neighbours' counts and shares take in part of that weight.", "The empty d shell of Ca is projected on for the shares, and not for the counts.", "The d shell of Ca is wide enough to take in part of the neighbours' states, so its weight in the filled states can be too high.", "These states are calculated without spin–orbit coupling, which would split Tl 6p.", "The remaining notes are on the crystal's structure and ground state.", "The gap of a halide in r²SCAN+rVV10 is typically 25 to 35% too narrow, by our tests."], "values": {"filled_shells": {"K 3p": {"electrons_per_atom": 6.0, "centre_eV": -10.75, "lower_mark_eV": -10.8, "upper_mark_eV": -10.7}, "Tl 6s": {"electrons_per_atom": 1.0, "centre_eV": -5.26, "lower_mark_eV": -12.2, "upper_mark_eV": -4.7}, "Tl 6p": {"electrons_per_atom": 1.3, "centre_eV": null, "lower_mark_eV": null, "upper_mark_eV": -1.9}, "Cl 3p": {"electrons_per_atom": 5.6, "centre_eV": -0.84, "lower_mark_eV": -2.3, "upper_mark_eV": -0.1}}, "shares_within_0.3_eV_of_the_valence_band_top_percent": {"Cl 3p": 97, "Ca 3d": 1, "the rest": 2}, "shares_within_0.3_eV_of_the_conduction_band_bottom_percent": {"Cl 3p": 46, "Tl 6s": 45, "Ca 3d": 3, "the rest": 6}, "shares_of_the_highest_filled_state_percent": {"Cl 3p": 99, "the rest": 1}, "shares_of_the_lowest_empty_state_percent": {"Tl 6s": 42, "Cl 3p": 40, "Ca 3d": 3, "the rest": 16}}, "structure": {"cell": {"a": 6.934, "c": 13.007}, "sites": [["K", "2b", 0, 0, 0], ["Tl", "2c", "1/3", "2/3", 0.25], ["Ca", "2d", "2/3", "1/3", 0.25], ["Cl", "12i", 0.0137, 0.3751, 0.134]], "relaxed_in": "r²SCAN+rVV10", "starting_structure": "a calculated one from the Alexandria database"}, "ground_state": {"method": "r²SCAN+rVV10", "program": "our DFT code", "energy_above_hull_meV_per_atom": 14, "magnetic_order": "none"}, "notes_on_the_results": {"notes": ["Part of Tl 6p lies far down, among the s bands, which pull its lower mark down to −13.3 eV, and can pull its centre too, which comes out at −6.23 eV, so neither is given as a value.", "The highest energy at which K 3p holds most of the states is −10.71 eV, and the next band begins 1.00 eV above that."]}, "run_times": {"this_property": ["Our DFT code, r²SCAN+rVV10 single point with density of states, 2 runs (18 atoms, 48 k-points, 405-point k-mesh for the density of states): 26 to 31 s each on 16 vCPUs (Intel Xeon).", "Of these, the runs added for the analysis of the shells (methods run: r²SCAN+rVV10) used 6.9 vCPU-minutes.", "Of these, the runs added for the analysis of the band edges (methods run: r²SCAN+rVV10) used 8.3 vCPU-minutes.", "A calculation may also rest on runs that weren't added for it."]}}